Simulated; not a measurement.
{"formula": "MnNi2ZnN", "space_group": "P4/mmm", "property": "electric field gradients and quadrupole couplings", "method": {"name": "r²SCAN", "program": "our DFT code", "known_error": "In our tests on 74 crystals, none a known magnet or with a U, 83 quadrupole couplings lay typically 10% from the measured ones, but small ones can be far off, and in four salts with nearly degenerate d orbitals Fe's Mössbauer splittings were mostly 1.6 to 3 times too large."}, "notes": ["The gradients are for atoms at rest. Vzz is the tensor's principal value of largest size. A coupling is the size of eQVzz/h, for the isotope's tabulated quadrupole moment Q (Stone, IAEA, INDC(NDS)-0833, 2021).", "The gradient at Ni is less sure than the known error says. In our repeats of gradients over 0.3 × 10²¹ V/m² that passed our other checks, our DFT code's and VASP's sizes differed by over a quarter at 17 of 48 sites of Ni and 12 of 44 of Ir, against 4% of all others.", "The gradients are those of the magnetic state, whose order, uneven filling of the orbitals or slight distortion can give a site a gradient or an asymmetry that the structure's symmetry forbids. Where it makes a site's atoms differ, the largest is given. An NQR line leaves out the hyperfine field of that order, which would split it.", "The remaining notes are on the crystal's structure and ground state.", "r²SCAN can give a metal moments that are too large, or that the real one lacks, and can choose the wrong order."], "caution": "Some of these results are doubtful; see the notes after them.", "structure": {"cell": {"a": 3.798, "c": 3.797}, "sites": [["Mn", "1a", 0, 0, 0], ["Ni", "2e", 0, 0.5, 0.5], ["Zn", "1c", 0.5, 0.5, 0], ["N", "1b", 0, 0, 0.5]], "relaxed_in": "r²SCAN", "starting_structure": "a calculated one from the Alexandria database"}, "values": {"sites": {"Mn": {"Vzz_1e21_V_per_m2": -12.0, "asymmetry": 0.0, "Vzz_axis": "along c (towards a neighbouring N)", "isotope": "55Mn", "quadrupole_coupling_size_MHz": 95.8, "highest_NQR_line_MHz": 28.7}, "Ni": {"Vzz_1e21_V_per_m2": 0.93, "asymmetry": 0.24, "isotope": "61Ni", "quadrupole_coupling_size_MHz": 3.66, "highest_NQR_line_MHz": 1.85}, "Zn": {"Vzz_1e21_V_per_m2": 0.62, "asymmetry": 0.0, "isotope": "67Zn", "quadrupole_coupling_size_MHz": 1.83, "highest_NQR_line_MHz": 0.549}, "N": {"Vzz_1e21_V_per_m2": -2.49, "asymmetry": 0.0, "isotope": "14N", "quadrupole_coupling_size_MHz": 1.23, "highest_NQR_line_MHz": 0.924}}}, "ground_state": {"method": "r²SCAN", "program": "our DFT code", "energy_above_hull_meV_per_atom": 82, "magnetic_order": "antiferromagnetic"}, "notes_on_the_results": {"notes": ["By Löwdin's projections, Mn's d orbitals hold 5.66 electrons, and dxy + dx²−y² − (dxz + dyz)/2 − dz² is −0.02, with z along the axis of Vzz. These counts move charge from anions to cations, so they compare only between sites with like neighbours, and to about 0.03 electron. A positive imbalance makes Vzz more positive, but uneven p orbitals, which aren't counted, often outweigh it.", "At Ni, Zn and N, a coarser mesh of k-points may change the gradient by up to a quarter, or by 0.04 × 10²¹ V/m² where it is small."]}, "run_times": {"this_property": ["Our DFT code, r²SCAN single point with electric field gradients, 2 runs (10 atoms, spin-polarised): 30 s (1,690 k-points) and 46 s (3,584 k-points) on 16 vCPUs (AMD EPYC).", "Our DFT code, r²SCAN single point (10 atoms, 784 k-points, spin-polarised): 40 s on 4 vCPUs (AMD EPYC).", "Together these used 23 vCPU-minutes."]}}